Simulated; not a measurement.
{"film": "amorphous In–Ga oxide (In:Ga = 3:1)", "defect": "an oxygen vacancy", "method": "Plane-wave PAW DFT in VASP 6.6.1, with the potentials In_d, Ga_d_GW, Zn, O and H, at 450 eV, in a periodic amorphous cell of about 72 metal atoms, made self-consistent at the one k-point (¼, ¼, ¼). Each run begins with a rough one in PBEsol, which in a charged cell gives a BRMIX warning, as it starts from neutral atoms. Every run is a single point at a structure that r²SCAN relaxed in our DFT code, in a cell that a learned potential had quenched. A defect's structure is a minimum from a search about one site. It needn't be the lowest there, nor its charge the stable one. The cell has one defect for about 100 O, and a uniform background cancels any charge. Its O are matched to the perfect film's by the least movement, which also names any vacant site, and a distance from the defect is from the nearest of that site and its H. The O K edge is the absorption of X-rays by one O's 1s electron, in the dipole approximation, as the mean of three polarisations. The cell is made self-consistent, without spin, with a whole 1s electron or half of one taken from that O and from the cell, in the meta-GGA r²SCAN or LAK. With that density held, the empty levels are found at four special k-points. A line's energy is its level, plus the cost in total energy of the whole hole in the same functional, plus one constant for each method, which puts crystalline ZnO's highest peak at 537.6 eV, the median of seven published spectra, which span 1.1 eV. Lines are Gaussians, 1 eV wide at half height, and there are no vibrations or excitations of a second electron. Everything is for 528 to 548 eV. The edge is where the cross-section first reaches 0.25 Mb, the mean energy is weighted by it, and a peak is a maximum that stands out by 3% of the highest. An initial-state shift is the depth of r²SCAN's 1s level with no hole, less the mean in the perfect cell. For that, the levels of the half of the atoms that lie furthest from the defect are aligned with the perfect cell's. The O is the hydroxyl's, or at a vacancy the one within 4 Å whose level the vacancy changes most, up or down. It's compared with the O at the same site of the perfect film. A film's spectrum would be the mean over all its O. In, Ga and Zn count as bonded to O within 2.65, 2.35 and 2.5 Å, and to H within 2.45, 2.2 and 2.25, and H to O within 1.3.", "film's_making": "The film is modelled by 8 cubic, periodic and stoichiometric cells of 180 atoms, with no surface and no hydrogen of their own. A learned potential cooled each from a melt, at 10 K/ps from 1,900 to 700 K, at no pressure. r²SCAN relaxed the cells to zero pressure, though a cube keeps a shear stress of about 1 GPa, and aged them: it put a vacancy (neutral, and +2) or a proton at each O, or a hydride beside each metal atom, relaxed, undid that and relaxed again, and kept any form that was over 0.04 eV lower with no O–O or metal–metal bond. A wider search can still find lower ones. A sputtered or ALD film isn't made so, and its structure may differ.", "known_errors": "At three sites in r²SCAN with a whole hole, a 3×3×3 mesh in place of the four k-points changed the cross-section by 1% on average, and moved the edge and peaks by at most 0.1 eV, though a faint peak can come or go. No larger cell was tried, and no second code has repeated a spectrum.", "lab_check": "Six measured peaks of crystalline β-Ga₂O₃, In₂O₃ and Mg(OH)₂ were compared with our nearest ones. On the scale that we had fixed beforehand, from the highest peaks of ZnO and MgO, r²SCAN's with a whole hole were 1.0 eV off on average, or 30% of the peaks' spacing, which misses our bar of 15%. That matched different peaks of MgO, so after seeing the spectra we set the scale here on ZnO alone. On it the miss is 0.5 eV (15%) with a whole hole in either functional, which is no fresh test. Half a hole does as well on the oxides, but gives no separate first peak in the hydroxide. The heights weren't checked, and we found no measured spectrum of a film like these or of a defect.", "series": "O K edges: oxygen vacancies in amorphous In–Ga oxide (In:Ga = 3:1)", "cell": {"name": "cell 4, site 122", "atoms_with_no_defect": "In54 Ga18 O108", "side_Å": 13.26, "film's_density_g/cm³": 6.51}, "charge": "0", "metals_about_the_vacant_site_in_the_perfect_film": "In3Ga", "atoms_within_4_Å_of_the_defect_or_described_below,_by_their_numbers_in_this_cell,_xyz_in_Å": "the vacant site: 0.00 0.00 0.00; Ga 65: 0.40 1.31 -0.52; In 37: 0.86 -0.29 1.55; O 146: -0.44 0.72 -2.10; O 109: -0.75 -2.13 -0.27; In 11: -2.30 -0.75 -0.35; O 143: 2.12 1.25 -1.42; O 157: -2.60 1.32 0.13; O 153: 2.81 -0.79 0.79; O 126: 1.84 2.14 1.45; O 152: 0.06 3.14 -0.53; O 119: -2.42 -0.87 1.91; O 162: 0.16 -2.25 2.27; In 30: 1.03 -0.39 -3.09; O 72: -0.69 0.59 3.21; Ga 69: -2.33 1.12 2.13; In 45: 0.98 -3.11 -1.03; Ga 59: 3.41 0.54 -0.31; O 74: 2.19 -1.73 -2.09; Ga 71: -1.02 -3.45 1.02; O 178: -2.71 -0.96 -2.40; In 22: -1.93 3.48 0.15; O 147: -1.68 2.93 2.14", "about_this_form": ["In r²SCAN this form's highest filled level lies 0.3 to 0.7 eV under the conduction edge. "], "O": "atom 153", "is": "the most changed O within 4 Å", "neighbours_(and_how_many_O_each_metal_has)": "Ga at 1.83 Å (4 O), In at 2.09 Å (5 O), In at 2.15 Å (5 O)", "from_the_defect_Å": 3.02, "in_the_perfect_film": "Ga at 1.86 Å (4 O), In at 2.20 Å (5 O), In at 2.20 Å (6 O), In at 2.25 Å (5 O)", "moved_from_there_Å": 0.19, "initial-state_shift_in_r²SCAN_eV": -0.16, "of_which_the_change_from_the_perfect_film_eV": -0.68, "absorption_in_the_perfect_film": {"cross-section_in_Mb_at_every_0.5_eV_from_528_eV": {"r²SCAN, whole hole": "0.00 0.00 0.00 0.00 0.00 0.00 0.02 0.07 0.19 0.40 0.58 0.72 0.97 1.14 0.96 0.73 0.62 0.58 0.70 0.88 0.97 0.98 0.97 0.90 0.76 0.63 0.56 0.54 0.48 0.36 0.27 0.22 0.21 0.20 0.22 0.23 0.23 0.22 0.22 0.22 0.23", "r²SCAN, half a hole": "0.00 0.00 0.00 0.00 0.00 0.02 0.05 0.13 0.25 0.40 0.52 0.67 0.84 1.04 1.06 0.85 0.65 0.61 0.76 0.98 1.10 1.19 1.24 1.15 1.01 0.88 0.81 0.78 0.65 0.47 0.35 0.30 0.27 0.28 0.28 0.28 0.26 0.25 0.25 0.25 0.25", "LAK, whole hole": "0.00 0.00 0.00 0.00 0.00 0.00 0.02 0.08 0.20 0.39 0.55 0.69 0.95 1.11 0.93 0.72 0.61 0.57 0.69 0.86 0.92 0.92 0.93 0.87 0.74 0.62 0.54 0.52 0.46 0.36 0.26 0.22 0.20 0.20 0.21 0.22 0.23 0.22 0.22 0.22 0.22"}, "peaks_in_eV_(and_Mb)": {"r²SCAN, whole hole": "534.5 (1.14), 538.8 (0.98)", "r²SCAN, half a hole": "534.8 (1.09), 538.9 (1.24)", "LAK, whole hole": "534.4 (1.11), 538.9 (0.93)"}, "edge_eV": {"r²SCAN, whole hole": 532.16, "r²SCAN, half a hole": 531.98, "LAK, whole hole": 532.15}, "mean_energy_eV": {"r²SCAN, whole hole": 538.24, "r²SCAN, half a hole": 538.58, "LAK, whole hole": 538.25}}, "absorption_with_the_defect": {"cross-section_in_Mb_at_every_0.5_eV_from_528_eV": {"r²SCAN, whole hole": "0.00 0.00 0.00 0.00 0.02 0.08 0.17 0.26 0.37 0.60 0.73 0.74 0.78 0.76 0.59 0.52 0.64 0.80 0.91 0.87 0.76 0.71 0.68 0.66 0.62 0.60 0.59 0.53 0.47 0.42 0.35 0.30 0.29 0.31 0.31 0.29 0.26 0.25 0.24 0.25 0.25", "r²SCAN, half a hole": "0.00 0.00 0.00 0.02 0.06 0.13 0.21 0.28 0.43 0.61 0.68 0.75 0.84 0.76 0.59 0.56 0.66 0.85 1.00 1.00 0.98 0.95 0.89 0.82 0.79 0.79 0.74 0.67 0.62 0.53 0.42 0.37 0.38 0.41 0.38 0.33 0.30 0.28 0.28 0.28 0.29", "LAK, whole hole": "0.00 0.00 0.00 0.00 0.03 0.09 0.17 0.25 0.36 0.59 0.73 0.73 0.75 0.72 0.57 0.50 0.62 0.80 0.90 0.85 0.73 0.67 0.65 0.64 0.61 0.59 0.58 0.53 0.46 0.40 0.34 0.30 0.29 0.30 0.30 0.28 0.25 0.25 0.24 0.24 0.25"}, "peaks_in_eV_(and_Mb)": {"r²SCAN, whole hole": "534.2 (0.79), 537.1 (0.92)", "r²SCAN, half a hole": "534.1 (0.84), 537.2 (1.01), 544.6 (0.41)", "LAK, whole hole": "534.1 (0.76), 537.1 (0.91)"}, "edge_eV": {"r²SCAN, whole hole": 531.43, "r²SCAN, half a hole": 531.3, "LAK, whole hole": 531.51}, "mean_energy_eV": {"r²SCAN, whole hole": 538.28, "r²SCAN, half a hole": 538.49, "LAK, whole hole": 538.27}}, "change_from_the_perfect_film_eV": {"edge": {"r²SCAN, whole hole": -0.72, "r²SCAN, half a hole": -0.69, "LAK, whole hole": -0.65}, "mean energy": {"r²SCAN, whole hole": 0.03, "r²SCAN, half a hole": -0.09, "LAK, whole hole": 0.02}}, "run_times": ["r²SCAN ground state, with core levels and field gradients, in VASP, 2 runs (179 to 180 atoms): 552 to 602 s each on 16 vCPUs (AMD EPYC, Intel Xeon).", "r²SCAN single point with a core hole, and its absorption at that density, in VASP, 2 runs (179 to 180 atoms): 2,305 to 2,730 s each on 16 vCPUs (AMD EPYC, Intel Xeon).", "r²SCAN single point with half a core hole, and its absorption at that density, in VASP, 2 runs (179 to 180 atoms): 2,045 to 2,182 s each on 16 vCPUs (AMD EPYC).", "LAK single point with a core hole, and its absorption at that density, in VASP, 2 runs (179 to 180 atoms): 2,575 to 3,348 s each on 16 vCPUs (AMD EPYC, Intel Xeon).", "LAK ground state, with core levels and field gradients, in VASP, 2 runs (179 to 180 atoms): 536 to 952 s each on 16 vCPUs (AMD EPYC)."]}